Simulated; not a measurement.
{"formula": "Ag2CuP4O12", "space_group": "C2/c", "property": "surface energy and band edges", "of": {"face": "(0 2 1)", "termination": "Cu, with Ag at 0.18 Å and O at 0.49 Å beneath it as cut"}, "method": {"name": "r²SCAN on a slab", "program": "dft"}, "notes": ["The cut isn't flat, but goes round some atoms.", "The slab is bare and stoichiometric. A learned potential (PET-OMat) chose its cut and starting positions, from which r²SCAN relaxed it.", "The remaining notes are on the crystal's structure and ground state.", "r²SCAN can choose the wrong magnetic order, or give one to a crystal that really has none."], "caution": "The crystal's structure or ground state is in some doubt; see the notes after the results.", "values": {"surface_energy_J_per_m2": null, "ionisation_energy_eV": null, "electron_affinity_eV": null}, "structure": {"cell": {"a": 9.554, "b": 13.109, "c": 7.804, "beta": 95.32}, "sites": [["Ag", "8f", 0.1652, 0.1564, 0.1791], ["Cu", "4e", 0, 0.6389, 0.25], ["P", "8f", 0.1061, 0.1479, 0.6261], ["P", "8f", 0.1331, 0.4251, 0.1703], ["O", "4e", 0, 0.3757, 0.25], ["O", "4e", 0, 0.9025, 0.25], ["O", "8f", 0.0586, 0.1234, 0.4444], ["O", "8f", 0.1117, 0.4626, 0.6446], ["O", "8f", 0.1298, 0.2579, 0.677], ["O", "8f", 0.165, 0.36, 0.0232], ["O", "8f", 0.2465, 0.0855, 0.673]], "relaxed_in": "r²SCAN", "starting_structure": "a calculated one from the Materials Project", "slab": {"atoms": 114, "thickness_A": 15.0, "surface_cell": {"a": 9.55, "b": 10.94, "gamma": 68.3}}}, "ground_state": {"method": "r²SCAN", "program": "dft", "energy_above_hull_meV_per_atom": 0, "magnetic_order": "ferromagnetic", "kind_of_order_is_decided_in_this_method": false}, "notes_on_the_results": {"notes": ["The slab, or the cell that it's set against, may not have kept the crystal's state of spins and orbitals, since the slab has under a quarter of that cell's gap. More than 3.5 Å below the face, neighbouring atoms move 0.6 Å against each other as the slab relaxes, so it may no longer be a piece of this crystal. So its figures are unreliable, and none is given as a value.", "The cut breaks 6.2 Ag–O (2.43 to 2.44 Å) and 4.1 Cu–O (1.96 Å) bonds per nm², besides 4.1 Ag–O (2.89 to 2.93 Å) and 2.1 Cu–O (2.53 Å) contacts, for the two new faces together.", "The remaining notes are on the crystal's structure and ground state.", "The magnetic order is undecided, since the lowest states are too close to rank with confidence.", "Without a U, the gap in r²SCAN of a compound with moments on an open d shell can be several times too narrow."], "on_the_method": {"known_error": "None applies, since it gives no value."}}, "run_times": {"this_property": ["The learned potential PET-OMat, first guess at the structure, which DFT may not use (38 atoms): 20 s on 4 vCPUs (AMD EPYC).", "The learned potential PET-OMat, screening and relaxations of candidate slabs, 5 runs: from 9 s (at most 96 atoms) to 18 min (at most 200 atoms, 9 faces) on 16 vCPUs (AMD EPYC), summing to 38 min.", "r²SCAN relaxation in a fixed cell, 10 runs (spin-polarised, cell with vacuum): from 93 s (76 atoms, 4 k-points, 8 steps) to 11 min (152 atoms, 9 k-points, 9 steps) on 16 vCPUs (Intel Xeon), summing to 40 min.", "r²SCAN single point, 16 runs (spin-polarised): from 14 s (38 atoms, 36 k-points) to 12 min (114 atoms, 30 k-points, cell with vacuum) on 16 vCPUs (Intel Xeon), summing to 38 min.", "r²SCAN single point with band energies, 5 runs (spin-polarised): from 22 s (38 atoms, 3×3×3 k-mesh, bands at 1 k-point) to 8.1 min (152 atoms, 9 k-points, bands at 14 k-points, cell with vacuum) on 16 vCPUs (Intel Xeon), summing to 22 min.", "HSE06 single point with band energies (38 atoms, 3×3×3 k-mesh, bands at 1 k-point, spin-polarised): 40 s on 32 vCPUs (AMD EPYC).", "HSE06 single point, 3 runs (76 atoms, spin-polarised, cell with vacuum): from 3.2 min (4 k-points) to 11 min (6 k-points) on 16 vCPUs (Intel Xeon), summing to 18 min.", "Together these used 42 vCPU-hours.", "These runs were for 5 cuts of its faces together."]}}